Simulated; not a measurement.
{"material": "amorphous SiO₂/largely crystalline HfO₂ with an oxide layer of 50% Ra and 50% Yb", "family": "dipole layers between amorphous silica and largely crystalline hafnia", "design": {"dopant": "Yb", "codopant": "Ra", "share": 50}, "added_cations_1e14_per_cm2": {"Ra": 3.63, "Yb": 3.63}, "method": "Learned potentials made this structure. NEP89 quenched the two films, and PET-MAD relaxed them, and then, with every mass set to 25 u, melted the middle of the stack at 5000 K, held it at 3200 K for 4.5 ps, cooled it to 1400 K in 9 ps and then to 100 K, and relaxed it. r²SCAN in VASP at 420 eV (PAW, Γ point, dipole correction) then relaxed it for up to 12 steps, towards 0.12 eV/Å. Atoms tagged 0 stayed where the potentials put them, and those tagged 2 moved as one body. A threshold shift is the vacuum step of a blank, which is the same stack with a layer of HfO₂, less this stack's. The learned potential is poor for open 4f shells, so it melted Lu in place of Yb, and only the DFT relaxation tells the two apart. There Yb is trivalent, with its 4f electrons held in the core, so their levels are left out of the gap. Our DFT code has no PAW file of Eu, Gd or Yb with 4f in the core, so VASP calculated these cells. The undoped ones are our DFT code's.", "check_against_measurements": "This method missed its check: for six elements, differences between mean shifts were 0.32 V off, where 0.25 was allowed and predicting no change gives 0.44. That supports a large change's direction, and not its size. The other quantities are unchecked. No measured shift was compared for Ra. No measured shift was compared for Yb.", "limits": "There is no silicon channel, gate metal or fixed charge, and the layer was put at the interface by hand. The potentials have no explicit long-range electrostatics. PET-MAD's energies favour large dipoles more than r²SCAN's do, so it probably exaggerates differences between layers. The slab's free faces can set its gap. The melt's height is fixed by an assumed volume for each oxide, which the added thickness mostly repeats.", "note": "This is one small glass. Its step scatters from glass to glass by 0.6 to 1.2 V, depending on the layer, so only the mean of many is a prediction. A state's shares are of its weight inside VASP's PAW spheres, and another division would give other shares.", "zero_of_the_shifts": "The blank only adds HfO₂ to HfO₂, which should shift nothing, yet its vacuum step lies 0.26 ± 0.05 V from that of the stack with no layer, for an unknown cause. So the zero of these shifts is unsure by about that much, and those from the blank were mostly more negative than the measured ones.", "threshold_shift_of_all_cells_V": {"mean": -0.791, "standard_error": 0.085, "cells": 128, "mean_from_the_stack_with_no_layer": -0.526}, "r2SCAN": {"vacuum_step_hafnia_less_silica_eV": -0.667, "slab_gap_eV": 3.889, "highest_filled_state_shares": {"O": 0.93, "Si": 0.0, "Hf": 0.05, "Ra": 0.0, "Yb": 0.02}, "lowest_empty_state_shares": {"O": 0.3, "Si": 0.07, "Hf": 0.35, "Ra": 0.05, "Yb": 0.22}, "threshold_shift_V": -1.191, "largest_force_left_eV_per_angstrom": 0.133, "dopants": {"Ra": {"effective_coordination_number": 6.04, "oxygen_bond_angstrom": 2.836, "share_of_its_oxygens_on_Si": 0.19, "share_of_its_oxygens_on_Hf": 0.88}, "Yb": {"effective_coordination_number": 4.38, "oxygen_bond_angstrom": 2.164, "share_of_its_oxygens_on_Si": 0.47, "share_of_its_oxygens_on_Hf": 0.53}}, "Si_O_Si_bridges": 43, "oxygens_on_one_Si": 10, "O_O_bonds": 0}, "structure_from_the_learned_potentials": {"cell_angstrom": [10.5, 10.5, 30.0], "elements": "O O Si O Si O O O O O Si Si O O O O O O O Si O O Si O O O O O Si O O O O Si O Si O Si O O Si O O O Si O O O Si O Si Si Si Si Si O O O O O O O O O Si Si Si Si O Si O Si Hf O O O Hf Hf O O O O O O Hf Hf O O O O O O O O O O O O O O O Hf Hf O O Hf Hf O O Hf Hf O O O Hf O O Hf Hf Hf O Hf O O O O O Hf O O Hf Hf O Hf O O O O Hf Hf O O Hf Hf O Ra O O Ra O Yb Yb O Yb O Ra O O Ra O O Yb", "tags": "000100110111100000111011001101010000010101100100101111111100111110000000112212212121222121111221222222112111122221221122112121122211211112121112111111111111111111", "positions_angstrom": [[3.497, 2.172, 6.502], [4.709, 10.22, 8.829], [0.591, 2.062, 8.864], [7.606, 2.643, 9.647], [2.102, 1.363, 6.512], [1.678, 7.81, 5.404], [0.785, 1.864, 10.466], [8.793, 3.084, 14.371], [9.574, 1.588, 8.52], [8.658, 0.36, 10.68], [6.814, 4.011, 9.939], [9.018, 5.096, 11.516], [5.519, 3.634, 10.771], [1.025, 2.388, 5.847], [9.637, 4.157, 6.595], [4.038, 8.484, 6.056], [7.383, 0.137, 8.471], [5.687, 0.768, 6.662], [4.782, 8.233, 10.945], [4.899, 2.163, 10.388], [9.973, 6.18, 10.75], [10.448, 8.305, 9.137], [3.927, 7.542, 12.254], [7.595, 5.078, 10.867], [1.365, 6.654, 7.785], [8.922, 6.267, 8.216], [8.327, 8.154, 10.418], [2.492, 8.385, 9.937], [2.509, 8.99, 6.162], [9.977, 9.256, 12.411], [2.26, 10.498, 5.637], [6.611, 4.607, 13.684], [4.19, 7.248, 8.433], [8.236, 1.189, 9.339], [9.948, 6.637, 5.869], [6.011, 10.142, 7.803], [7.526, 5.428, 6.175], [4.081, 8.606, 9.495], [5.747, 3.474, 6.577], [7.345, 9.408, 12.531], [4.978, 2.168, 7.117], [8.972, 5.515, 13.103], [9.738, 3.669, 11.479], [4.911, 2.234, 8.76], [9.001, 5.64, 6.724], [3.493, 8.961, 12.975], [5.216, 6.1, 6.537], [1.629, 1.094, 8.061], [0.492, 2.698, 11.798], [0.963, 3.523, 8.224], [3.195, 3.008, 12.531], [9.321, 7.209, 9.54], [5.087, 5.191, 13.86], [10.458, 2.83, 14.546], [8.62, 9.44, 11.505], [3.456, 2.272, 11.107], [2.71, 6.569, 11.983], [8.176, 5.252, 15.683], [6.573, 4.87, 8.63], [2.074, 9.091, 7.715], [0.271, 1.852, 13.179], [5.663, 0.979, 11.124], [5.023, 6.724, 13.208], [4.098, 4.236, 13.014], [8.115, 4.557, 14.263], [6.244, 4.941, 7.023], [4.938, 7.596, 7.065], [1.471, 7.997, 8.71], [6.199, 8.6, 7.337], [1.042, 6.544, 6.186], [1.518, 5.007, 5.902], [0.704, 3.779, 6.622], [9.719, 4.795, 20.395], [6.398, 1.3, 19.599], [6.384, 6.537, 22.78], [9.884, 4.014, 22.591], [6.432, 3.051, 20.49], [8.134, 5.421, 23.073], [8.13, 9.3, 24.526], [8.348, 0.083, 20.972], [6.384, 4.012, 22.589], [1.434, 2.74, 20.136], [2.884, 6.536, 22.782], [5.618, 8.068, 19.944], [4.633, 5.422, 23.072], [1.132, 0.174, 23.058], [8.137, 6.862, 24.593], [8.543, 2.805, 20.616], [9.883, 1.293, 22.772], [10.207, 1.19, 18.518], [9.638, 3.92, 18.61], [2.078, 10.338, 15.504], [4.229, 2.672, 20.532], [4.631, 9.301, 24.53], [4.634, 6.861, 24.596], [4.566, 5.446, 20.871], [6.381, 9.264, 22.577], [4.632, 4.048, 24.542], [9.884, 6.539, 22.771], [4.632, 1.606, 24.587], [9.884, 9.267, 22.575], [6.384, 8.011, 24.163], [6.126, 6.258, 19.3], [5.225, 0.334, 14.716], [2.884, 9.262, 22.576], [9.332, 5.494, 17.359], [3.722, 1.359, 15.567], [1.05, 7.547, 14.14], [2.912, 3.119, 16.279], [1.132, 5.422, 23.071], [9.884, 8.009, 24.158], [1.134, 4.048, 24.543], [1.133, 1.605, 24.589], [5.263, 2.331, 16.606], [2.884, 8.01, 24.164], [2.883, 1.288, 22.771], [2.498, 0.957, 18.154], [2.887, 1.168, 20.12], [9.884, 2.755, 24.171], [6.383, 2.754, 24.169], [4.66, 5.197, 15.403], [9.29, 8.29, 18.252], [8.132, 4.047, 24.545], [9.856, 7.297, 16.617], [2.882, 4.012, 22.588], [9.975, 6.525, 19.214], [9.464, 9.838, 16.539], [4.632, 0.172, 23.057], [1.129, 6.86, 24.593], [6.383, 1.289, 22.775], [0.738, 0.06, 17.112], [4.514, 4.135, 17.168], [8.133, 1.605, 24.591], [2.94, 4.267, 20.485], [1.201, 0.237, 20.912], [4.772, 6.12, 17.911], [1.211, 5.362, 20.952], [1.132, 9.3, 24.529], [9.879, 1.297, 20.455], [8.133, 0.175, 23.058], [7.89, 5.399, 20.868], [7.712, 9.457, 18.704], [6.487, 9.859, 20.275], [2.883, 2.754, 24.167], [0.633, 4.26, 14.304], [8.32, 8.181, 14.739], [7.706, 6.726, 18.123], [2.937, 4.377, 18.501], [2.21, 6.843, 16.454], [4.414, 10.442, 20.82], [5.398, 10.225, 12.737], [1.232, 3.154, 17.757], [0.797, 8.965, 18.319], [1.017, 5.854, 12.923], [0.22, 2.038, 15.934], [2.614, 8.044, 20.328], [1.748, 3.712, 12.094], [0.673, 4.984, 16.865], [7.681, 1.477, 17.171], [6.163, 4.064, 18.823], [3.164, 1.863, 13.665], [1.425, 9.483, 13.53]]}, "structure_after_r2SCAN": {"cell_angstrom": [10.5, 10.5, 30.0], "elements": "O O Si O Si O O O O O Si Si O O O O O O O Si O O Si O O O O O Si O O O O Si O Si O Si O O Si O O O Si O O O Si O Si Si Si Si Si O O O O O O O O O Si Si Si Si O Si O Si Hf O O O Hf Hf O O O O O O Hf Hf O O O O O O O O O O O O O O O Hf Hf O O Hf Hf O O Hf Hf O O O Hf O O Hf Hf Hf O Hf O O O O O Hf O O Hf Hf O Hf O O O O Hf Hf O O Hf Hf O Ra O O Ra O Yb Yb O Yb O Ra O O Ra O O Yb", "tags": "000100110111100000111011001101010000010101100100101111111100111110000000112212212121222121111221222222112111122221221122112121122211211112121112111111111111111111", "positions_angstrom": [[3.497, 2.172, 6.502], [4.709, 10.22, 8.829], [0.591, 2.062, 8.864], [7.602, 2.648, 9.615], [2.102, 1.363, 6.512], [1.678, 7.81, 5.404], [0.797, 1.862, 10.45], [8.722, 3.146, 14.278], [9.574, 1.588, 8.52], [8.626, 0.376, 10.689], [6.824, 4.016, 9.938], [9.04, 5.142, 11.471], [5.52, 3.652, 10.758], [1.025, 2.388, 5.847], [9.637, 4.157, 6.595], [4.038, 8.484, 6.056], [7.383, 0.137, 8.471], [5.687, 0.768, 6.662], [4.818, 8.276, 10.867], [4.906, 2.176, 10.383], [9.982, 6.23, 10.707], [10.448, 8.305, 9.137], [3.962, 7.61, 12.158], [7.615, 5.093, 10.829], [1.365, 6.654, 7.785], [8.922, 6.267, 8.216], [8.271, 8.186, 10.389], [2.495, 8.425, 9.917], [2.509, 8.99, 6.162], [9.888, 9.243, 12.394], [2.26, 10.498, 5.637], [6.595, 4.604, 13.552], [4.19, 7.248, 8.433], [8.236, 1.189, 9.339], [9.948, 6.637, 5.869], [6.011, 10.142, 7.803], [7.526, 5.428, 6.175], [4.082, 8.636, 9.466], [5.747, 3.474, 6.577], [7.225, 9.484, 12.521], [4.978, 2.168, 7.117], [8.944, 5.598, 13.034], [9.766, 3.719, 11.395], [4.911, 2.234, 8.76], [9.001, 5.64, 6.724], [3.519, 9.027, 12.896], [5.216, 6.1, 6.537], [1.629, 1.094, 8.061], [0.503, 2.745, 11.749], [0.963, 3.523, 8.224], [3.223, 3.023, 12.497], [9.29, 7.246, 9.536], [5.11, 5.278, 13.687], [10.388, 2.91, 14.396], [8.528, 9.458, 11.526], [3.45, 2.287, 11.058], [2.772, 6.601, 11.88], [8.12, 5.395, 15.543], [6.573, 4.87, 8.63], [2.074, 9.091, 7.715], [0.222, 1.875, 13.101], [5.675, 1.014, 11.134], [5.119, 6.794, 13.029], [4.08, 4.305, 12.93], [8.09, 4.646, 14.148], [6.244, 4.941, 7.023], [4.938, 7.596, 7.065], [1.471, 7.997, 8.71], [6.199, 8.6, 7.337], [1.042, 6.544, 6.186], [1.518, 5.007, 5.902], [0.704, 3.779, 6.622], [9.762, 5.162, 20.079], [6.44, 1.638, 19.286], [6.43, 6.92, 22.425], [9.93, 4.397, 22.235], [6.473, 3.368, 20.165], [8.179, 5.804, 22.717], [8.175, 9.683, 24.171], [8.392, 0.457, 20.644], [6.429, 4.395, 22.233], [1.551, 3.085, 19.751], [2.929, 6.919, 22.426], [5.667, 8.422, 19.633], [4.679, 5.805, 22.717], [1.178, 0.557, 22.703], [8.182, 7.244, 24.237], [8.56, 3.173, 20.322], [9.928, 1.676, 22.417], [10.275, 1.514, 18.259], [9.73, 4.24, 18.332], [1.986, 10.408, 15.33], [4.265, 3.03, 20.167], [4.676, 9.684, 24.175], [4.679, 7.244, 24.24], [4.58, 5.83, 20.545], [6.426, 9.648, 22.221], [4.677, 4.43, 24.186], [9.929, 6.922, 22.415], [4.677, 1.989, 24.232], [9.929, 9.65, 22.219], [6.43, 8.394, 23.808], [6.208, 6.612, 18.997], [5.242, 0.356, 14.912], [2.929, 9.645, 22.221], [9.424, 5.804, 17.07], [3.751, 1.552, 15.683], [1.248, 7.611, 14.021], [2.958, 3.376, 16.048], [1.178, 5.805, 22.716], [9.929, 8.392, 23.802], [1.18, 4.431, 24.188], [1.178, 1.988, 24.234], [5.265, 2.621, 16.506], [2.929, 8.394, 23.808], [2.928, 1.671, 22.416], [2.7, 1.2, 17.77], [2.949, 1.506, 19.778], [9.929, 3.138, 23.815], [6.428, 3.137, 23.813], [4.717, 5.442, 15.224], [9.326, 8.607, 17.967], [8.177, 4.43, 24.189], [9.84, 7.604, 16.32], [2.927, 4.395, 22.232], [9.986, 6.816, 18.888], [9.452, 10.098, 16.342], [4.677, 0.555, 22.701], [1.174, 7.243, 24.237], [6.428, 1.672, 22.419], [0.701, 0.305, 16.871], [4.55, 4.46, 16.968], [8.178, 1.988, 24.236], [2.972, 4.626, 20.15], [1.246, 0.659, 20.593], [4.835, 6.49, 17.64], [1.257, 5.705, 20.621], [1.177, 9.683, 24.174], [9.914, 1.668, 20.146], [8.178, 0.558, 22.702], [7.943, 5.804, 20.539], [7.732, 9.78, 18.416], [6.54, 10.212, 19.959], [2.928, 3.137, 23.811], [0.527, 4.324, 14.104], [7.735, 8.249, 14.869], [7.721, 7.1, 17.782], [2.932, 4.807, 18.177], [2.27, 7.305, 16.399], [4.469, 10.812, 20.483], [5.293, 10.403, 12.851], [1.255, 3.515, 17.438], [0.808, 9.25, 18.116], [1.06, 5.951, 12.874], [0.241, 2.218, 15.796], [2.902, 8.342, 19.987], [1.779, 3.715, 12.051], [0.712, 5.304, 16.512], [7.695, 1.668, 16.861], [6.193, 4.438, 18.55], [3.337, 1.858, 13.613], [1.362, 9.535, 13.433]]}, "run_times": ["melt and quench of 2 cells with the learned potential PET-MAD, 64 runs (162 atoms): 2,057 to 6,083 s each on 4 vCPUs (AMD EPYC, Intel Xeon).", "r²SCAN relaxation in VASP, 128 runs (162 atoms): 1,213 to 7,098 s each on 16 vCPUs (AMD EPYC, Intel Xeon).", "HSE06 single point in VASP, 4 runs (162 atoms): 1,849 to 2,240 s each on 16 vCPUs (AMD EPYC, Intel Xeon)."]}